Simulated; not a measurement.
{"material": "Ni₃Sn₄ on diamond(111)", "family": "contacts to diamond", "design": {"semiconductor": "diamond", "face": "(111)", "contact": "Ni3Sn4", "termination": null}, "name": "Ni₃Sn₄ on diamond(111)", "semiconductor": "diamond", "semiconductor_face": "(111)", "contact": "Ni3Sn4", "contact_structure": "relaxed from COD 2106093", "contact_space_group": "C2/m", "spin": "none, so any magnetic order is left out", "terminating_element": null, "segregated_element": null, "method": "Periodic cells of alternating semiconductor and contact, each with two interfaces and its own orientation of the contact, which takes the strain. The learned potential PET-MAD chose each cell's endings and arrangement. Our DFT code then relaxed all but the semiconductor's middle in r²SCAN (PAW, 480 eV). A barrier joins r²SCAN's Fermi level to the bulk's HSE06 band edges through the electrostatic potential in that middle, with spin–orbit coupling in the valence edge. It and the interface energy are means of the cell's two interfaces. The interface energy is against the bulk semiconductor and the strained contact, whose strain energy is the learned potential's, at the chemical potentials given, which are in the middle of any range that is left free, and against the pure element for any added atoms. That with no reservoir has each cell at the potentials that favour it least, of those that the two crystals allow. A relaxation has settled once its forces are under 0.12 eV/Å and the next step promises under 0.03 eV, or once they are under 0.35 eV/Å and two steps have gained under 0.03 eV.", "check_against_measurements": {"summary": "This method failed its comparison with measurements on such contacts. Against published hole barriers of 38 contacts on bare or terminated diamond, it was 0.62 eV off (root mean square), and 0.31 eV too high on average. The difference between two contacts or terminations was 0.66 eV off, which ties with the 0.67 eV of predicting none. Compounds and interface energies are unchecked. That comparison came before terminated faces were made to keep their order, and a rerun of most of those cases was no better. The calculated gap is 5.30 eV, against a measured 5.47 (as quoted by Baumann and Nemanich, Journal of Applied Physics 83, 2072, 1998). So these values are this method's, and aren't known to be a real contact's.", "properties": {}}, "notes": ["every interface is clean and at 0 K; the search lets the outer 3 to 4 Å of each crystal mix, which for a reactive metal can take up most or all of the contact, as that may be only 11 Å thick", "the search is short and can miss the lowest arrangement, and the barriers have no image lowering or band bending", "the k-mesh is shifted to leave out the zone's centre, so states at a band's very edge aren't sampled; a negative barrier means that the Fermi level lies in the band, and its size is rough", "VASP supplied the band edges' small steps from the k-mesh to the true extrema, and the spin–orbit shift"], "electron_barrier_eV": 4.14, "hole_barrier_eV": 1.16, "hse06_band_gap_eV": 5.3, "interface_energy_J_per_m2": 3.84, "interface_energy_with_no_reservoir_J_per_m2": 3.9, "values_are": "means over the cells", "cells_without_a_result": 0, "barrier_standard_error_eV": 0.07, "barrier_standard_error_is": "from the 0.14 eV by which such a contact's cells usually scatter", "chemical_potentials_against_the_elements_eV": {"C": 0.0, "Ni": -0.29, "Sn": -0.21}, "cells": [{"contact_face": "(31-1)", "contact_strains_percent": [6.1, 0.5], "area_angstrom2": 49.4, "formula": "C180Ni14Sn20", "electron_barrier_eV": 4.17, "hole_barrier_eV": 1.13, "interface_energy_J_per_m2": 3.75, "k_mesh": [4, 4, 1], "largest_force_eV_per_angstrom": 0.269, "relaxation_settled": true, "thickest_mixed_layer_angstrom": 0.0, "contact_atoms": 34, "contact_atoms_over_3.6_angstrom_from_the_semiconductors": 21, "structure_from_the_learned_potential": {"lattice_angstrom": [[-1.259, 6.541, 0.0], [-7.553, 0.0, 0.0], [1.152, -2.061, 33.786]], "species": ["Sn", "Sn", "Ni", "Ni", "Sn", "Sn", "Sn", "Sn", "Ni", "Ni", "C", "C", "C", "C", "C", "C", "C", "C", "C", "C", "C", "C", "C", "C", "C", "C", "C", "C", "C", "C", "C", "C", "C", "C", "C", "C", "C", "C", "C", "C", "C", "C", "C", "C", "C", "C", "C", "C", "C", "C", "C", "C", "C", "C", "C", "C", "C", "C", "C", "C", "C", "C", "C", "C", "C", "C", "C", "C", "C", "C", "C", "C", "C", "C", "C", "C", "C", "C", "C", "C", "C", "C", "C", "C", "C", "C", "C", "C", "C", "C", "C", "C", "C", "C", "C", "C", "C", "C", "C", "C", "C", "C", "C", "C", "C", "C", "C", "C", "C", "C", "C", "C", "C", "C", "C", "C", "C", "C", "C", "C", "C", "C", "C", "C", "C", "C", "C", "C", "C", "C", "C", "C", "C", "C", "C", "C", "C", "C", "C", "C", "C", "C", "C", "C", "C", "C", "C", "C", "C", "C", "C", "C", "C", "C", "C", "C", "C", "C", "C", "C", "C", "C", "C", "C", "C", "C", "C", "C", "C", "C", "C", "C", "C", "C", "C", "C", "C", "C", "C", "C", "C", "C", "C", "C", "C", "C", "C", "C", "C", "C", "Ni", "Sn", "Sn", "Ni", "Sn", "Sn", "Ni", "Ni", "Sn", "Sn", "Sn", "Ni", "Sn", "Ni", "Sn", "Ni", "Sn", "Sn", "Ni", "Sn", "Ni", "Sn", "Ni", "Sn"], "cartesian_positions_angstrom": [[-6.302, 3.403, -13.076], [-1.83, 1.185, -12.757], [-4.231, 5.326, -12.865], [-6.876, 5.596, -11.934], [-3.807, 3.102, -11.294], [-6.764, 1.076, -10.733], [-1.04, 4.362, -10.582], [-4.714, 6.027, -10.442], [-1.831, 1.889, -10.231], [-6.142, 3.584, -10.137], [-1.273, 5.077, -8.485], [-6.318, 0.729, -8.506], [-1.264, 0.781, -8.487], [-3.791, 5.114, -8.486], [-2.5, 2.871, -8.463], [-5.067, 2.923, -8.468], [-3.788, 0.693, -8.449], [-6.28, 5.056, -8.434], [-7.525, 2.937, -8.402], [-3.781, 3.641, -8.078], [-2.527, 5.839, -8.066], [-5.048, 1.447, -8.062], [-7.556, 5.808, -8.05], [-7.552, 1.469, -7.996], [-2.529, 1.442, -7.98], [-1.265, 3.633, -7.967], [-5.039, 5.796, -7.927], [-6.286, 3.641, -7.909], [-2.516, 5.832, -6.443], [-5.034, 1.456, -6.435], [-3.78, 3.64, -6.437], [-7.553, 5.815, -6.435], [-7.555, 1.462, -6.419], [-2.521, 1.446, -6.404], [-1.261, 3.638, -6.406], [-5.038, 5.813, -6.393], [-6.286, 3.637, -6.359], [-1.255, 6.545, -5.927], [-2.528, 4.375, -5.929], [-5.04, 0.002, -5.916], [-3.776, 2.186, -5.922], [-2.515, -0.006, -5.908], [-1.262, 2.185, -5.902], [-6.291, 2.177, -5.896], [-7.556, 4.367, -5.901], [-5.027, 4.365, -5.886], [-1.259, 6.543, -4.37], [-5.041, 0.002, -4.369], [-2.52, 4.366, -4.37], [-3.781, 2.186, -4.366], [-2.517, 0.0, -4.366], [-7.557, 4.365, -4.363], [-5.033, 4.352, -4.349], [-1.26, 2.185, -4.361], [-6.288, 2.18, -4.352], [-5.03, 2.906, -3.84], [-6.298, 5.088, -3.851], [-6.295, 0.73, -3.847], [-2.518, 2.91, -3.854], [-3.779, 5.09, -3.85], [-3.777, 0.733, -3.854], [-7.552, 2.91, -3.851], [-1.259, 5.092, -3.85], [-1.262, 0.731, -3.851], [-5.036, 2.907, -2.313], [-6.294, 5.088, -2.313], [-6.294, 0.727, -2.313], [-2.518, 2.907, -2.313], [-3.777, 5.088, -2.313], [-3.777, 0.727, -2.313], [-7.553, 2.907, -2.313], [-1.259, 5.088, -2.313], [-1.259, 0.727, -2.313], [-3.777, 3.634, -1.799], [-5.036, 5.814, -1.799], [-5.036, 1.454, -1.799], [-1.259, 3.634, -1.799], [-2.518, 5.814, -1.799], [-2.518, 1.454, -1.799], [-6.294, 3.634, -1.799], [-7.553, 5.814, -1.799], [-7.553, 1.454, -1.799], [-3.777, 3.634, -0.257], [-5.036, 5.814, -0.257], [-5.036, 1.454, -0.257], [-1.259, 3.634, -0.257], [-2.518, 5.814, -0.257], [-2.518, 1.454, -0.257], [-6.294, 3.634, -0.257], [-7.553, 5.814, -0.257], [-7.553, 1.454, -0.257], [-2.518, 4.361, 0.257], [-3.777, 6.541, 0.257], [-3.777, 2.18, 0.257], [-7.553, 4.361, 0.257], [-1.259, 6.541, 0.257], [-1.259, 2.18, 0.257], [-5.036, 4.361, 0.257], [-6.294, 6.541, 0.257], [-6.294, 2.18, 0.257], [-2.518, 4.361, 1.799], [-3.777, 6.541, 1.799], [-3.777, 2.18, 1.799], [-7.553, 4.361, 1.799], [-1.259, 6.541, 1.799], [-1.259, 2.18, 1.799], [-5.036, 4.361, 1.799], [-6.294, 6.541, 1.799], [-6.294, 2.18, 1.799], [-1.259, 5.088, 2.313], [-1.259, 0.727, 2.313], [-2.518, 2.907, 2.313], [-6.294, 5.088, 2.313], [-6.294, 0.727, 2.313], [-7.553, 2.907, 2.313], [-3.777, 5.088, 2.313], [-3.777, 0.727, 2.313], [-5.036, 2.907, 2.313], [-1.256, 5.086, 3.847], [-1.261, 0.73, 3.85], [-2.518, 2.906, 3.851], [-6.289, 5.088, 3.852], [-6.29, 0.727, 3.849], [-7.546, 2.904, 3.85], [-3.78, 5.087, 3.85], [-3.778, 0.728, 3.851], [-5.037, 2.906, 3.849], [-7.55, 1.451, 4.362], [-2.518, 5.815, 4.356], [-2.521, 1.454, 4.362], [-3.779, 3.632, 4.363], [-7.551, 5.812, 4.36], [-1.255, 3.632, 4.358], [-6.291, 3.635, 4.363], [-5.036, 1.453, 4.364], [-5.034, 5.819, 4.365], [-7.554, 1.452, 5.899], [-2.518, 5.82, 5.894], [-2.522, 1.452, 5.902], [-1.252, 3.632, 5.898], [-3.781, 3.633, 5.904], [-6.292, 3.63, 5.903], [-7.553, 5.814, 5.901], [-5.036, 1.454, 5.906], [-5.038, 5.812, 5.909], [0.001, 0.003, 6.408], [-2.518, 4.366, 6.399], [-1.257, 2.177, 6.411], [-3.782, 2.177, 6.418], [-2.519, -0.0, 6.415], [-6.297, 2.179, 6.419], [-7.543, 4.36, 6.414], [-5.039, 4.358, 6.427], [-6.298, 6.538, 6.423], [-2.516, 4.364, 7.93], [-0.003, 0.005, 7.943], [-1.257, 2.182, 7.948], [-3.782, 2.18, 7.957], [-3.774, 6.542, 7.959], [-7.543, 4.362, 7.961], [-6.299, 2.182, 7.971], [-6.297, 6.539, 7.977], [-5.036, 4.358, 7.98], [-1.256, 5.093, 8.419], [-2.516, 2.913, 8.422], [-3.769, 5.084, 8.46], [-6.307, 0.727, 8.468], [-1.257, 0.73, 8.464], [-7.556, 2.908, 8.478], [-3.774, 0.726, 8.472], [-5.043, 2.903, 8.484], [-6.288, 5.087, 8.495], [-2.521, 2.918, 9.943], [-1.251, 5.096, 9.974], [-6.32, 0.73, 10.034], [-3.764, 5.071, 10.049], [-1.26, 0.737, 10.065], [-3.771, 0.721, 10.066], [-7.56, 2.911, 10.088], [-5.043, 2.898, 10.107], [-6.28, 5.087, 10.127], [-1.272, 3.666, 10.446], [-2.497, 5.805, 10.466], [-2.517, 1.483, 10.473], [-3.759, 3.611, 10.494], [-7.566, 5.818, 10.485], [-5.053, 1.425, 10.517], [-4.992, 5.808, 10.568], [-7.577, 1.45, 10.587], [-6.306, 3.633, 10.578], [-1.365, 5.133, 12.12], [-2.64, 2.823, 12.406], [-5.433, 0.78, 12.601], [-0.343, 1.15, 12.653], [-3.972, 5.82, 12.813], [-6.959, 3.577, 12.893], [-3.519, 1.346, 14.157], [-6.374, 1.686, 14.803], [-1.172, 5.746, 14.645], [-4.401, 3.633, 15.034], [-1.356, 2.042, 15.452], [-7.001, 4.032, 15.674], [-5.883, 6.449, 15.855], [-2.213, 4.285, 16.478], [-6.218, 2.103, 17.412], [-5.031, 4.529, 17.422], [-3.012, 6.481, 17.607], [-7.702, 4.951, 18.09], [-4.484, 0.323, 18.403], [-3.262, 2.811, 18.303], [-7.23, 0.622, 19.234], [-4.862, 4.988, 19.994], [-2.441, 0.91, 19.925], [-8.093, 2.853, 20.226]]}, "structure_relaxed_in_r2scan": {"lattice_angstrom": [[-1.259, 6.541, 0.0], [-7.553, 0.0, 0.0], [1.155, -2.189, 33.759]], "species": ["Sn", "Sn", "Ni", "Ni", "Sn", "Sn", "Sn", "Sn", "Ni", "Ni", "C", "C", "C", "C", "C", "C", "C", "C", "C", "C", "C", "C", "C", "C", "C", "C", "C", "C", "C", "C", "C", "C", "C", "C", "C", "C", "C", "C", "C", "C", "C", "C", "C", "C", "C", "C", "C", "C", "C", "C", "C", "C", "C", "C", "C", "C", "C", "C", "C", "C", "C", "C", "C", "C", "C", "C", "C", "C", "C", "C", "C", "C", "C", "C", "C", "C", "C", "C", "C", "C", "C", "C", "C", "C", "C", "C", "C", "C", "C", "C", "C", "C", "C", "C", "C", "C", "C", "C", "C", "C", "C", "C", "C", "C", "C", "C", "C", "C", "C", "C", "C", "C", "C", "C", "C", "C", "C", "C", "C", "C", "C", "C", "C", "C", "C", "C", "C", "C", "C", "C", "C", "C", "C", "C", "C", "C", "C", "C", "C", "C", "C", "C", "C", "C", "C", "C", "C", "C", "C", "C", "C", "C", "C", "C", "C", "C", "C", "C", "C", "C", "C", "C", "C", "C", "C", "C", "C", "C", "C", "C", "C", "C", "C", "C", "C", "C", "C", "C", "C", "C", "C", "C", "C", "C", "C", "C", "C", "C", "C", "C", "Ni", "Sn", "Sn", "Ni", "Sn", "Sn", "Ni", "Ni", "Sn", "Sn", "Sn", "Ni", "Sn", "Ni", "Sn", "Ni", "Sn", "Sn", "Ni", "Sn", "Ni", "Sn", "Ni", "Sn"], "cartesian_positions_angstrom": [[-6.231, 3.466, -13.024], [-1.738, 1.275, -12.777], [-4.194, 5.387, -12.825], [-6.674, 5.694, -11.854], [-3.702, 3.187, -11.228], [-6.661, 1.114, -10.712], [-0.959, 4.481, -10.619], [-4.514, 6.19, -10.417], [-1.678, 1.937, -10.23], [-6.1, 3.631, -10.138], [-1.264, 5.081, -8.481], [-6.305, 0.735, -8.482], [-1.264, 0.782, -8.482], [-3.785, 5.118, -8.484], [-2.495, 2.874, -8.474], [-5.058, 2.93, -8.473], [-3.781, 0.705, -8.429], [-6.277, 5.054, -8.425], [-7.527, 2.926, -8.408], [-3.771, 3.64, -8.085], [-2.521, 5.838, -8.054], [-5.039, 1.457, -8.047], [-7.55, 5.81, -8.044], [-7.55, 1.465, -7.989], [-2.53, 1.449, -7.96], [-1.258, 3.632, -7.984], [-5.043, 5.804, -7.938], [-6.287, 3.636, -7.907], [-2.52, 5.824, -6.445], [-5.039, 1.456, -6.43], [-3.774, 3.634, -6.447], [-7.551, 5.813, -6.43], [-7.554, 1.457, -6.413], [-2.531, 1.45, -6.404], [-1.26, 3.634, -6.415], [-5.042, 5.805, -6.396], [-6.293, 3.632, -6.369], [-1.261, 6.539, -5.93], [-2.52, 4.364, -5.938], [-5.039, 0.0, -5.918], [-3.784, 2.185, -5.925], [-2.521, -0.001, -5.91], [-1.265, 2.181, -5.91], [-6.294, 2.177, -5.902], [-7.556, 4.363, -5.905], [-5.03, 4.355, -5.903], [-1.258, 6.542, -4.373], [-5.039, -0.0, -4.368], [-2.52, 4.364, -4.378], [-3.783, 2.186, -4.371], [-2.516, -0.004, -4.366], [-7.556, 4.366, -4.363], [-5.028, 4.36, -4.364], [-1.26, 2.18, -4.368], [-6.295, 2.178, -4.36], [-5.038, 2.91, -3.852], [-6.292, 5.086, -3.855], [-6.294, 0.727, -3.854], [-2.52, 2.909, -3.861], [-3.774, 5.086, -3.852], [-3.778, 0.729, -3.86], [-7.556, 2.908, -3.854], [-1.261, 5.089, -3.857], [-1.259, 0.727, -3.856], [-5.036, 2.907, -2.313], [-6.294, 5.088, -2.313], [-6.294, 0.727, -2.313], [-2.518, 2.907, -2.313], [-3.777, 5.088, -2.313], [-3.777, 0.727, -2.313], [-7.553, 2.907, -2.313], [-1.259, 5.088, -2.313], [-1.259, 0.727, -2.313], [-3.777, 3.634, -1.799], [-5.036, 5.814, -1.799], [-5.036, 1.454, -1.799], [-1.259, 3.634, -1.799], [-2.518, 5.814, -1.799], [-2.518, 1.454, -1.799], [-6.294, 3.634, -1.799], [-7.553, 5.814, -1.799], [-7.553, 1.454, -1.799], [-3.777, 3.634, -0.257], [-5.036, 5.814, -0.257], [-5.036, 1.454, -0.257], [-1.259, 3.634, -0.257], [-2.518, 5.814, -0.257], [-2.518, 1.454, -0.257], [-6.294, 3.634, -0.257], [-7.553, 5.814, -0.257], [-7.553, 1.454, -0.257], [-2.518, 4.361, 0.257], [-3.777, 6.541, 0.257], [-3.777, 2.18, 0.257], [-7.553, 4.361, 0.257], [-1.259, 6.541, 0.257], [-1.259, 2.18, 0.257], [-5.036, 4.361, 0.257], [-6.294, 6.541, 0.257], [-6.294, 2.18, 0.257], [-2.518, 4.361, 1.799], [-3.777, 6.541, 1.799], [-3.777, 2.18, 1.799], [-7.553, 4.361, 1.799], [-1.259, 6.541, 1.799], [-1.259, 2.18, 1.799], [-5.036, 4.361, 1.799], [-6.294, 6.541, 1.799], [-6.294, 2.18, 1.799], [-1.259, 5.088, 2.313], [-1.259, 0.727, 2.313], [-2.518, 2.907, 2.313], [-6.294, 5.088, 2.313], [-6.294, 0.727, 2.313], [-7.553, 2.907, 2.313], [-3.777, 5.088, 2.313], [-3.777, 0.727, 2.313], [-5.036, 2.907, 2.313], [-1.259, 5.087, 3.854], [-1.26, 0.727, 3.854], [-2.518, 2.906, 3.856], [-6.295, 5.091, 3.855], [-6.293, 0.725, 3.855], [-7.552, 2.908, 3.853], [-3.777, 5.09, 3.854], [-3.777, 0.729, 3.857], [-5.037, 2.909, 3.855], [-7.552, 1.454, 4.365], [-2.518, 5.816, 4.366], [-2.518, 1.454, 4.372], [-3.778, 3.635, 4.368], [-7.554, 5.813, 4.371], [-1.258, 3.634, 4.368], [-6.294, 3.637, 4.368], [-5.037, 1.455, 4.369], [-5.036, 5.815, 4.37], [-7.551, 1.454, 5.905], [-2.52, 5.82, 5.904], [-2.519, 1.454, 5.914], [-1.259, 3.636, 5.91], [-3.779, 3.634, 5.911], [-6.294, 3.637, 5.912], [-7.552, 5.813, 5.914], [-5.036, 1.451, 5.915], [-5.037, 5.814, 5.918], [-0.001, 0.003, 6.414], [-2.522, 4.367, 6.413], [-1.254, 2.18, 6.419], [-3.782, 2.178, 6.428], [-2.519, 0.001, 6.429], [-6.294, 2.184, 6.426], [-7.548, 4.358, 6.426], [-5.037, 4.359, 6.432], [-6.296, 6.537, 6.434], [-2.518, 4.366, 7.944], [0.001, 0.003, 7.95], [-1.254, 2.179, 7.962], [-3.783, 2.176, 7.974], [-3.779, 6.54, 7.981], [-7.545, 4.358, 7.978], [-6.296, 2.182, 7.983], [-6.297, 6.537, 7.99], [-5.034, 4.356, 7.993], [-1.253, 5.094, 8.426], [-2.514, 2.912, 8.429], [-3.772, 5.084, 8.482], [-6.305, 0.727, 8.477], [-1.257, 0.724, 8.472], [-7.555, 2.903, 8.493], [-3.779, 0.721, 8.49], [-5.041, 2.904, 8.497], [-6.289, 5.086, 8.503], [-2.517, 2.912, 9.944], [-1.25, 5.096, 9.958], [-6.315, 0.725, 10.035], [-3.759, 5.066, 10.072], [-1.263, 0.731, 10.064], [-3.768, 0.723, 10.074], [-7.561, 2.904, 10.104], [-5.04, 2.892, 10.111], [-6.279, 5.084, 10.144], [-1.276, 3.667, 10.453], [-2.491, 5.801, 10.483], [-2.513, 1.482, 10.49], [-3.757, 3.605, 10.499], [-7.564, 5.816, 10.496], [-5.05, 1.424, 10.522], [-4.992, 5.81, 10.564], [-7.576, 1.44, 10.585], [-6.303, 3.63, 10.574], [-1.393, 5.133, 12.132], [-2.635, 2.788, 12.394], [-5.457, 0.763, 12.585], [-0.363, 1.119, 12.654], [-3.974, 5.823, 12.852], [-7.001, 3.555, 12.918], [-3.553, 1.377, 14.213], [-6.3, 1.708, 14.785], [-1.184, 5.732, 14.699], [-4.414, 3.719, 14.953], [-1.325, 2.015, 15.448], [-7.046, 4.012, 15.706], [-5.931, 6.429, 15.874], [-2.209, 4.25, 16.519], [-6.152, 2.129, 17.404], [-4.908, 4.531, 17.386], [-2.992, 6.466, 17.586], [-7.653, 4.871, 18.134], [-4.531, 0.256, 18.455], [-3.234, 2.736, 18.321], [-7.171, 0.584, 19.174], [-4.786, 4.951, 20.002], [-2.402, 0.822, 19.926], [-8.09, 2.764, 20.231]]}}, {"contact_face": "(110)", "contact_strains_percent": [5.7, -3.8], "area_angstrom2": 32.9, "formula": "C120Ni11Sn16", "electron_barrier_eV": 4.16, "hole_barrier_eV": 1.13, "interface_energy_J_per_m2": 3.86, "k_mesh": [6, 4, 1], "largest_force_eV_per_angstrom": 0.3, "relaxation_settled": true, "thickest_mixed_layer_angstrom": 0.0, "contact_atoms": 27, "contact_atoms_over_3.6_angstrom_from_the_semiconductors": 19, "structure_from_the_learned_potential": {"lattice_angstrom": [[-5.035, 0.0, 0.0], [1.259, -6.541, 0.0], [0.023, 0.564, 36.013]], "species": ["Ni", "Sn", "Ni", "Sn", "Sn", "Sn", "Ni", "C", "C", "C", "C", "C", "C", "C", "C", "C", "C", "C", "C", "C", "C", "C", "C", "C", "C", "C", "C", "C", "C", "C", "C", "C", "C", "C", "C", "C", "C", "C", "C", "C", "C", "C", "C", "C", "C", "C", "C", "C", "C", "C", "C", "C", "C", "C", "C", "C", "C", "C", "C", "C", "C", "C", "C", "C", "C", "C", "C", "C", "C", "C", "C", "C", "C", "C", "C", "C", "C", "C", "C", "C", "C", "C", "C", "C", "C", "C", "C", "C", "C", "C", "C", "C", "C", "C", "C", "C", "C", "C", "C", "C", "C", "C", "C", "C", "C", "C", "C", "C", "C", "C", "C", "C", "C", "C", "C", "C", "C", "C", "C", "C", "C", "C", "C", "C", "C", "C", "C", "Ni", "Sn", "Sn", "Sn", "Ni", "Sn", "Ni", "Sn", "Ni", "Sn", "Sn", "Ni", "Sn", "Ni", "Sn", "Ni", "Sn", "Sn", "Ni", "Sn"], "cartesian_positions_angstrom": [[-4.988, -0.067, -15.077], [-0.202, -4.663, -14.632], [-2.657, -4.164, -14.326], [-1.452, -1.597, -13.729], [-2.485, -6.194, -12.604], [-3.92, -2.912, -12.562], [-1.318, -3.632, -12.114], [-3.745, -6.52, -10.571], [-1.28, -6.538, -10.545], [-3.778, -2.198, -10.5], [-1.265, -2.213, -10.506], [-0.024, -4.336, -10.504], [-2.495, -4.348, -10.457], [-0.002, -5.812, -10.15], [0.002, -1.451, -10.105], [-2.522, -1.458, -10.104], [-3.778, -3.636, -10.013], [-2.508, -5.811, -10.007], [-1.256, -3.628, -9.964], [-0.004, -1.455, -8.484], [0.001, -5.816, -8.489], [-2.516, -1.453, -8.482], [-2.515, -5.816, -8.456], [-3.778, -3.642, -8.452], [-1.253, -3.629, -8.421], [-1.258, -0.725, -7.984], [-3.779, -0.732, -7.969], [-3.78, -5.096, -7.959], [-1.253, -5.089, -7.958], [-2.519, -2.907, -7.953], [0.005, -2.905, -7.948], [-1.26, -0.732, -6.426], [-3.776, -0.733, -6.42], [-3.78, -5.097, -6.416], [-2.52, -2.907, -6.412], [-1.259, -5.098, -6.414], [0.004, -2.905, -6.407], [-0.002, -0.008, -5.907], [-0.001, -4.368, -5.906], [-2.521, -4.367, -5.908], [-2.517, -0.008, -5.907], [-1.26, -2.182, -5.904], [-3.774, -2.18, -5.897], [0.002, -4.361, -4.365], [-5.037, -0.002, -4.364], [-2.515, -0.001, -4.366], [-3.778, -2.18, -4.359], [-1.258, -2.181, -4.365], [-2.518, -4.366, -4.366], [-0.002, -1.453, -3.85], [0.002, -5.814, -3.851], [-2.517, -1.455, -3.85], [-2.518, -5.82, -3.851], [-3.775, -3.636, -3.849], [-1.259, -3.636, -3.852], [0.0, -1.454, -2.313], [0.0, -5.814, -2.313], [-2.518, -1.454, -2.313], [-2.518, -5.814, -2.313], [-3.777, -3.634, -2.313], [-1.259, -3.634, -2.313], [-3.777, -0.727, -1.799], [-3.777, -5.088, -1.799], [-1.259, -0.727, -1.799], [-1.259, -5.088, -1.799], [-2.518, -2.907, -1.799], [0.0, -2.907, -1.799], [-3.777, -0.727, -0.257], [-3.777, -5.088, -0.257], [-1.259, -0.727, -0.257], [-1.259, -5.088, -0.257], [-2.518, -2.907, -0.257], [0.0, -2.907, -0.257], [-2.518, 0.0, 0.257], [-2.518, -4.361, 0.257], [0.0, 0.0, 0.257], [0.0, -4.361, 0.257], [-1.259, -2.18, 0.257], [-3.777, -2.18, 0.257], [-2.518, 0.0, 1.799], [-2.518, -4.361, 1.799], [0.0, 0.0, 1.799], [0.0, -4.361, 1.799], [-1.259, -2.18, 1.799], [-3.777, -2.18, 1.799], [0.0, -5.814, 2.313], [-1.259, -3.634, 2.313], [-2.518, -5.814, 2.313], [-3.777, -3.634, 2.313], [0.0, -1.454, 2.313], [-2.518, -1.454, 2.313], [-0.002, -5.81, 3.853], [-1.264, -3.63, 3.854], [-2.518, -5.814, 3.848], [-3.776, -3.631, 3.854], [-0.001, -1.453, 3.846], [-2.519, -1.454, 3.852], [-3.78, -0.731, 4.36], [-1.265, -5.08, 4.362], [-0.001, -2.904, 4.366], [-3.774, -5.084, 4.363], [-1.258, -0.728, 4.361], [-2.52, -2.906, 4.373], [-1.266, -5.084, 5.903], [-3.779, -0.733, 5.9], [-3.775, -5.082, 5.909], [-1.259, -0.731, 5.903], [-0.005, -2.899, 5.92], [-2.519, -2.909, 5.933], [-1.262, -6.542, 6.371], [-3.775, -6.535, 6.403], [-0.004, -4.358, 6.406], [-1.264, -2.179, 6.433], [-3.776, -2.184, 6.437], [-2.519, -4.362, 6.441], [-2.522, -0.005, 7.914], [-0.006, -4.362, 7.957], [-5.034, 0.0, 7.964], [-1.257, -2.18, 8.051], [-3.781, -2.182, 8.053], [-2.511, -4.361, 8.096], [-0.024, -5.826, 8.403], [-2.492, -5.837, 8.455], [-2.516, -1.422, 8.457], [-0.002, -1.439, 8.449], [-1.236, -3.64, 8.503], [-3.802, -3.652, 8.516], [-2.468, 0.0, 10.07], [-4.9, -0.738, 10.512], [-0.033, -3.989, 10.544], [-2.325, -2.037, 11.686], [0.146, -6.012, 12.28], [-2.311, -5.519, 12.578], [-3.82, -3.573, 13.028], [-0.031, -1.501, 13.889], [-2.536, -0.882, 14.05], [-0.075, -5.022, 14.792], [-2.428, -3.279, 15.309], [-1.128, -0.796, 16.197], [-3.642, -0.276, 16.375], [-3.764, -4.806, 16.982], [-0.108, -2.794, 17.591], [-2.623, -2.279, 17.768], [-0.067, -6.334, 18.653], [-2.421, -4.591, 19.172], [-1.212, -2.189, 19.914], [-3.717, -1.571, 20.08]]}, "structure_relaxed_in_r2scan": {"lattice_angstrom": [[-5.035, 0.0, 0.0], [1.259, -6.541, 0.0], [0.061, 0.586, 36.089]], "species": ["Ni", "Sn", "Ni", "Sn", "Sn", "Sn", "Ni", "C", "C", "C", "C", "C", "C", "C", "C", "C", "C", "C", "C", "C", "C", "C", "C", "C", "C", "C", "C", "C", "C", "C", "C", "C", "C", "C", "C", "C", "C", "C", "C", "C", "C", "C", "C", "C", "C", "C", "C", "C", "C", "C", "C", "C", "C", "C", "C", "C", "C", "C", "C", "C", "C", "C", "C", "C", "C", "C", "C", "C", "C", "C", "C", "C", "C", "C", "C", "C", "C", "C", "C", "C", "C", "C", "C", "C", "C", "C", "C", "C", "C", "C", "C", "C", "C", "C", "C", "C", "C", "C", "C", "C", "C", "C", "C", "C", "C", "C", "C", "C", "C", "C", "C", "C", "C", "C", "C", "C", "C", "C", "C", "C", "C", "C", "C", "C", "C", "C", "C", "Ni", "Sn", "Sn", "Sn", "Ni", "Sn", "Ni", "Sn", "Ni", "Sn", "Sn", "Ni", "Sn", "Ni", "Sn", "Ni", "Sn", "Sn", "Ni", "Sn"], "cartesian_positions_angstrom": [[-5.011, -0.135, -15.114], [-0.231, -4.7, -14.699], [-2.698, -4.265, -14.403], [-1.512, -1.63, -13.754], [-2.48, -6.261, -12.618], [-3.949, -3.088, -12.522], [-1.388, -3.639, -12.143], [-3.748, -6.521, -10.578], [-1.281, -6.532, -10.542], [-3.786, -2.189, -10.504], [-1.271, -2.213, -10.51], [-0.014, -4.336, -10.531], [-2.496, -4.336, -10.47], [-0.001, -5.806, -10.155], [-0.01, -1.449, -10.12], [-2.523, -1.456, -10.114], [-3.78, -3.63, -10.005], [-2.514, -5.8, -10.028], [-1.251, -3.626, -9.956], [-0.007, -1.447, -8.498], [-0.003, -5.815, -8.505], [-2.514, -1.45, -8.488], [-2.518, -5.806, -8.475], [-3.775, -3.632, -8.456], [-1.256, -3.627, -8.431], [-1.259, -0.72, -7.995], [-3.778, -0.723, -7.984], [-3.784, -5.091, -7.972], [-1.254, -5.088, -7.967], [-2.517, -2.899, -7.953], [0.001, -2.897, -7.955], [-1.26, -0.725, -6.434], [-3.776, -0.729, -6.428], [-3.78, -5.084, -6.422], [-2.523, -2.902, -6.416], [-1.253, -5.091, -6.423], [0.009, -2.901, -6.416], [-0.001, 0.001, -5.921], [-0.0, -4.359, -5.905], [-2.515, -4.361, -5.91], [-2.517, -0.001, -5.915], [-1.258, -2.18, -5.913], [-3.775, -2.175, -5.896], [-0.001, -4.362, -4.365], [-5.037, -0.004, -4.374], [-2.518, -0.006, -4.371], [-3.775, -2.176, -4.356], [-1.258, -2.178, -4.369], [-2.519, -4.362, -4.367], [-0.001, -1.452, -3.849], [-0.001, -5.817, -3.858], [-2.514, -1.453, -3.846], [-2.518, -5.818, -3.858], [-3.778, -3.636, -3.856], [-1.26, -3.637, -3.856], [0.0, -1.454, -2.313], [0.0, -5.814, -2.313], [-2.518, -1.454, -2.313], [-2.518, -5.814, -2.313], [-3.777, -3.634, -2.313], [-1.259, -3.634, -2.313], [-3.777, -0.727, -1.799], [-3.777, -5.088, -1.799], [-1.259, -0.727, -1.799], [-1.259, -5.088, -1.799], [-2.518, -2.907, -1.799], [0.0, -2.907, -1.799], [-3.777, -0.727, -0.257], [-3.777, -5.088, -0.257], [-1.259, -0.727, -0.257], [-1.259, -5.088, -0.257], [-2.518, -2.907, -0.257], [0.0, -2.907, -0.257], [-2.518, 0.0, 0.257], [-2.518, -4.361, 0.257], [0.0, 0.0, 0.257], [0.0, -4.361, 0.257], [-1.259, -2.18, 0.257], [-3.777, -2.18, 0.257], [-2.518, 0.0, 1.799], [-2.518, -4.361, 1.799], [0.0, 0.0, 1.799], [0.0, -4.361, 1.799], [-1.259, -2.18, 1.799], [-3.777, -2.18, 1.799], [0.0, -5.814, 2.313], [-1.259, -3.634, 2.313], [-2.518, -5.814, 2.313], [-3.777, -3.634, 2.313], [0.0, -1.454, 2.313], [-2.518, -1.454, 2.313], [0.002, -5.812, 3.857], [-1.257, -3.637, 3.856], [-2.517, -5.814, 3.854], [-3.774, -3.635, 3.859], [-0.002, -1.453, 3.847], [-2.515, -1.46, 3.858], [-3.779, -0.734, 4.357], [-1.261, -5.085, 4.366], [0.001, -2.904, 4.371], [-3.772, -5.086, 4.367], [-1.256, -0.729, 4.364], [-2.514, -2.915, 4.376], [-1.264, -5.087, 5.906], [-3.779, -0.736, 5.894], [-3.77, -5.087, 5.916], [-1.259, -0.73, 5.901], [-0.001, -2.911, 5.929], [-2.514, -2.907, 5.942], [-1.266, -6.547, 6.372], [-3.775, -6.543, 6.401], [-0.001, -4.368, 6.415], [-1.256, -2.177, 6.435], [-3.775, -2.184, 6.441], [-2.515, -4.362, 6.449], [-2.525, -0.001, 7.898], [-0.003, -4.369, 7.97], [-5.036, -0.003, 7.945], [-1.251, -2.173, 8.058], [-3.771, -2.186, 8.06], [-2.515, -4.367, 8.099], [-0.02, -5.834, 8.414], [-2.508, -5.839, 8.47], [-2.511, -1.419, 8.448], [0.013, -1.44, 8.446], [-1.238, -3.638, 8.489], [-3.8, -3.652, 8.523], [-2.391, 0.008, 10.084], [-4.866, -0.543, 10.463], [-0.039, -3.912, 10.559], [-2.271, -2.006, 11.686], [0.175, -5.91, 12.342], [-2.292, -5.476, 12.637], [-3.808, -3.5, 13.048], [-0.025, -1.427, 13.873], [-2.528, -0.895, 14.074], [-0.071, -4.953, 14.828], [-2.4, -3.26, 15.343], [-1.113, -0.723, 16.228], [-3.623, -0.276, 16.406], [-3.751, -4.798, 17.011], [-0.104, -2.779, 17.615], [-2.614, -2.332, 17.793], [-0.067, -6.336, 18.68], [-2.396, -4.642, 19.196], [-1.198, -2.16, 19.947], [-3.701, -1.625, 20.148]]}}, {"contact_face": "(110)", "contact_strains_percent": [5.7, -3.8], "area_angstrom2": 32.9, "formula": "C108Ni12Sn15", "electron_barrier_eV": 4.14, "hole_barrier_eV": 1.16, "interface_energy_J_per_m2": 3.91, "rough_electron_barriers_at_the_semiconductors_upper_and_lower_faces_from_the_field_in_its_middle_eV": [4.27, 4.01], "k_mesh": [6, 4, 1], "largest_force_eV_per_angstrom": 0.313, "relaxation_settled": true, "thickest_mixed_layer_angstrom": 0.0, "contact_atoms": 27, "contact_atoms_over_3.6_angstrom_from_the_semiconductors": 19, "structure_from_the_learned_potential": {"lattice_angstrom": [[-5.035, 0.0, 0.0], [1.259, -6.541, 0.0], [1.099, -0.442, 33.5]], "species": ["Ni", "Sn", "Ni", "Sn", "Ni", "Sn", "Ni", "C", "C", "C", "C", "C", "C", "C", "C", "C", "C", "C", "C", "C", "C", "C", "C", "C", "C", "C", "C", "C", "C", "C", "C", "C", "C", "C", "C", "C", "C", "C", "C", "C", "C", "C", "C", "C", "C", "C", "C", "C", "C", "C", "C", "C", "C", "C", "C", "C", "C", "C", "C", "C", "C", "C", "C", "C", "C", "C", "C", "C", "C", "C", "C", "C", "C", "C", "C", "C", "C", "C", "C", "C", "C", "C", "C", "C", "C", "C", "C", "C", "C", "C", "C", "C", "C", "C", "C", "C", "C", "C", "C", "C", "C", "C", "C", "C", "C", "C", "C", "C", "C", "C", "C", "C", "C", "C", "C", "Ni", "Sn", "Sn", "Sn", "Ni", "Sn", "Ni", "Sn", "Ni", "Sn", "Sn", "Ni", "Sn", "Ni", "Sn", "Ni", "Sn", "Sn", "Ni", "Sn"], "cartesian_positions_angstrom": [[0.247, -4.889, -12.61], [-4.894, -0.575, -12.146], [-2.367, -1.208, -11.969], [-3.6, -3.356, -10.787], [-1.144, -3.192, -10.557], [-0.866, -5.666, -10.518], [-3.77, -0.907, -9.942], [-1.247, -3.619, -8.524], [-0.015, -5.822, -8.485], [-3.758, -3.646, -8.466], [0.026, -1.457, -8.447], [-2.512, -5.857, -8.442], [-2.542, -1.464, -8.421], [-3.776, -5.106, -8.05], [-1.26, -0.737, -8.04], [0.016, -2.918, -8.017], [-2.507, -2.918, -8.008], [-1.257, -5.089, -7.982], [-3.773, -0.737, -7.918], [-1.253, -0.732, -6.422], [-3.778, -5.095, -6.423], [-2.508, -2.926, -6.417], [0.005, -2.914, -6.422], [-1.258, -5.091, -6.416], [-3.77, -0.739, -6.371], [-1.256, -2.188, -5.917], [0.003, -4.367, -5.919], [-2.516, -4.374, -5.916], [1.263, -6.548, -5.907], [-3.766, -2.2, -5.908], [-1.25, -6.548, -5.906], [-1.256, -2.187, -4.368], [1.256, -6.543, -4.359], [-0.001, -4.365, -4.37], [-2.514, -4.369, -4.365], [-3.772, -2.189, -4.361], [-1.252, -6.545, -4.364], [0.001, -1.461, -3.857], [0.001, -5.817, -3.854], [-2.511, -1.458, -3.851], [-2.516, -5.822, -3.852], [-3.776, -3.644, -3.852], [-1.255, -3.637, -3.857], [0.0, -1.454, -2.313], [0.0, -5.814, -2.313], [-2.518, -1.454, -2.313], [-2.518, -5.814, -2.313], [-3.777, -3.634, -2.313], [-1.259, -3.634, -2.313], [-3.777, -0.727, -1.799], [-3.777, -5.088, -1.799], [-1.259, -0.727, -1.799], [-1.259, -5.088, -1.799], [-2.518, -2.907, -1.799], [0.0, -2.907, -1.799], [-3.777, -0.727, -0.257], [-3.777, -5.088, -0.257], [-1.259, -0.727, -0.257], [-1.259, -5.088, -0.257], [-2.518, -2.907, -0.257], [0.0, -2.907, -0.257], [-2.518, 0.0, 0.257], [-2.518, -4.361, 0.257], [0.0, 0.0, 0.257], [0.0, -4.361, 0.257], [-1.259, -2.18, 0.257], [-3.777, -2.18, 0.257], [-2.518, 0.0, 1.799], [-2.518, -4.361, 1.799], [0.0, 0.0, 1.799], [0.0, -4.361, 1.799], [-1.259, -2.18, 1.799], [-3.777, -2.18, 1.799], [0.0, -5.814, 2.313], [-1.259, -3.634, 2.313], [-2.518, -5.814, 2.313], [-3.777, -3.634, 2.313], [0.0, -1.454, 2.313], [-2.518, -1.454, 2.313], [0.003, -5.821, 3.853], [-1.259, -3.63, 3.852], [-2.52, -5.816, 3.851], [-3.773, -3.631, 3.857], [0.0, -1.453, 3.854], [-2.518, -1.451, 3.855], [-1.257, -5.09, 4.357], [-0.002, -2.903, 4.368], [-3.779, -0.725, 4.371], [-3.778, -5.091, 4.365], [-2.512, -2.899, 4.368], [-1.256, -0.733, 4.376], [-1.261, -5.09, 5.893], [-3.78, -5.091, 5.904], [-0.002, -2.9, 5.917], [-3.782, -0.724, 5.92], [-2.517, -2.904, 5.92], [-1.253, -0.727, 5.939], [-0.004, -4.359, 6.386], [-2.519, -4.363, 6.393], [-2.521, -0.004, 6.413], [-3.779, -2.173, 6.422], [0.003, 0.008, 6.442], [-1.257, -2.182, 6.448], [-0.008, -4.362, 7.921], [-2.52, -4.359, 7.933], [-1.261, -6.544, 7.98], [-3.777, -2.176, 7.991], [-3.782, -6.532, 8.078], [-1.253, -2.177, 8.159], [-3.782, -3.645, 8.404], [-2.491, -5.784, 8.442], [-1.264, -3.689, 8.463], [-0.031, -5.783, 8.468], [-2.543, -1.447, 8.503], [0.036, -1.445, 8.545], [-1.316, -5.07, 10.131], [-3.919, -4.325, 10.478], [-3.721, -1.088, 10.574], [-1.463, -3.031, 11.715], [-2.679, -5.58, 12.297], [-0.214, -6.076, 12.577], [0.034, -1.479, 13.038], [-3.76, -3.556, 13.896], [-1.252, -4.18, 14.065], [-3.717, -0.034, 14.806], [-1.37, -1.778, 15.325], [-2.657, -4.252, 16.203], [-0.144, -4.774, 16.384], [-0.03, -0.255, 16.993], [-3.699, -2.265, 17.604], [-1.176, -2.772, 17.786], [-2.451, -5.272, 18.642], [-1.373, -0.452, 19.198], [-2.674, -2.944, 19.87], [-0.159, -3.494, 20.144]]}, "structure_relaxed_in_r2scan": {"lattice_angstrom": [[-5.035, 0.0, 0.0], [1.259, -6.541, 0.0], [1.071, -0.399, 33.53]], "species": ["Ni", "Sn", "Ni", "Sn", "Ni", "Sn", "Ni", "C", "C", "C", "C", "C", "C", "C", "C", "C", "C", "C", "C", "C", "C", "C", "C", "C", "C", "C", "C", "C", "C", "C", "C", "C", "C", "C", "C", "C", "C", "C", "C", "C", "C", "C", "C", "C", "C", "C", "C", "C", "C", "C", "C", "C", "C", "C", "C", "C", "C", "C", "C", "C", "C", "C", "C", "C", "C", "C", "C", "C", "C", "C", "C", "C", "C", "C", "C", "C", "C", "C", "C", "C", "C", "C", "C", "C", "C", "C", "C", "C", "C", "C", "C", "C", "C", "C", "C", "C", "C", "C", "C", "C", "C", "C", "C", "C", "C", "C", "C", "C", "C", "C", "C", "C", "C", "C", "C", "Ni", "Sn", "Sn", "Sn", "Ni", "Sn", "Ni", "Sn", "Ni", "Sn", "Sn", "Ni", "Sn", "Ni", "Sn", "Ni", "Sn", "Sn", "Ni", "Sn"], "cartesian_positions_angstrom": [[0.271, -4.961, -12.648], [-4.857, -0.623, -12.188], [-2.31, -1.124, -12.018], [-3.596, -3.387, -10.816], [-1.151, -2.957, -10.432], [-0.914, -5.558, -10.521], [-3.782, -0.938, -9.979], [-1.252, -3.611, -8.488], [-0.019, -5.806, -8.495], [-3.767, -3.646, -8.475], [0.016, -1.452, -8.457], [-2.513, -5.835, -8.451], [-2.534, -1.466, -8.419], [-3.78, -5.1, -8.047], [-1.263, -0.726, -8.063], [0.015, -2.908, -8.007], [-2.52, -2.916, -8.004], [-1.263, -5.084, -7.983], [-3.773, -0.725, -7.938], [-1.257, -0.726, -6.429], [-3.779, -5.087, -6.436], [-2.522, -2.911, -6.418], [0.005, -2.911, -6.423], [-1.268, -5.079, -6.425], [-3.774, -0.722, -6.381], [-1.261, -2.183, -5.926], [-0.004, -4.366, -5.92], [-2.521, -4.36, -5.912], [1.258, -6.536, -5.919], [-3.776, -2.181, -5.912], [-1.253, -6.537, -5.912], [-1.257, -2.181, -4.374], [1.256, -6.538, -4.368], [0.003, -4.358, -4.37], [-2.523, -4.357, -4.364], [-3.778, -2.18, -4.366], [-1.254, -6.544, -4.364], [-0.004, -1.453, -3.855], [-0.001, -5.813, -3.856], [-2.515, -1.458, -3.855], [-2.516, -5.815, -3.858], [-3.778, -3.63, -3.851], [-1.258, -3.633, -3.857], [0.0, -1.454, -2.313], [0.0, -5.814, -2.313], [-2.518, -1.454, -2.313], [-2.518, -5.814, -2.313], [-3.777, -3.634, -2.313], [-1.259, -3.634, -2.313], [-3.777, -0.727, -1.799], [-3.777, -5.088, -1.799], [-1.259, -0.727, -1.799], [-1.259, -5.088, -1.799], [-2.518, -2.907, -1.799], [0.0, -2.907, -1.799], [-3.777, -0.727, -0.257], [-3.777, -5.088, -0.257], [-1.259, -0.727, -0.257], [-1.259, -5.088, -0.257], [-2.518, -2.907, -0.257], [0.0, -2.907, -0.257], [-2.518, 0.0, 0.257], [-2.518, -4.361, 0.257], [0.0, 0.0, 0.257], [0.0, -4.361, 0.257], [-1.259, -2.18, 0.257], [-3.777, -2.18, 0.257], [-2.518, 0.0, 1.799], [-2.518, -4.361, 1.799], [0.0, 0.0, 1.799], [0.0, -4.361, 1.799], [-1.259, -2.18, 1.799], [-3.777, -2.18, 1.799], [0.0, -5.814, 2.313], [-1.259, -3.634, 2.313], [-2.518, -5.814, 2.313], [-3.777, -3.634, 2.313], [0.0, -1.454, 2.313], [-2.518, -1.454, 2.313], [0.001, -5.812, 3.853], [-1.259, -3.629, 3.853], [-2.518, -5.812, 3.85], [-3.776, -3.63, 3.858], [-0.002, -1.448, 3.856], [-2.513, -1.449, 3.858], [-1.26, -5.088, 4.36], [-0.003, -2.898, 4.367], [-3.777, -0.723, 4.367], [-3.776, -5.089, 4.365], [-2.514, -2.898, 4.368], [-1.255, -0.723, 4.376], [-1.26, -5.092, 5.893], [-3.775, -5.088, 5.904], [0.001, -2.902, 5.917], [-3.778, -0.723, 5.918], [-2.517, -2.899, 5.916], [-1.251, -0.731, 5.939], [-0.005, -4.361, 6.388], [-2.516, -4.356, 6.388], [-2.513, -0.008, 6.418], [-3.777, -2.173, 6.424], [0.005, 0.008, 6.448], [-1.256, -2.186, 6.446], [-0.006, -4.36, 7.924], [-2.519, -4.352, 7.926], [-1.253, -6.536, 7.985], [-3.78, -2.179, 7.993], [-3.771, -6.527, 8.062], [-1.256, -2.181, 8.148], [-3.783, -3.644, 8.399], [-2.485, -5.776, 8.45], [-1.262, -3.681, 8.446], [-0.016, -5.783, 8.476], [-2.541, -1.444, 8.487], [0.031, -1.44, 8.541], [-1.363, -5.096, 10.108], [-3.927, -4.492, 10.44], [-3.744, -1.158, 10.571], [-1.49, -3.061, 11.69], [-2.705, -5.683, 12.346], [-0.236, -6.11, 12.609], [0.021, -1.544, 13.044], [-3.758, -3.616, 13.875], [-1.252, -4.153, 14.07], [-3.708, -0.097, 14.833], [-1.385, -1.792, 15.369], [-2.655, -4.288, 16.209], [-0.14, -4.773, 16.398], [-0.022, -0.264, 17.009], [-3.702, -2.293, 17.674], [-1.19, -2.745, 17.83], [-2.422, -5.266, 18.636], [-1.36, -0.416, 19.2], [-2.667, -3.02, 20.001], [-0.171, -3.507, 20.201]]}}, {"contact_face": "(31-1)", "contact_strains_percent": [6.1, 0.5], "area_angstrom2": 49.4, "formula": "C180Ni16Sn20", "electron_barrier_eV": 4.08, "hole_barrier_eV": 1.22, "interface_energy_J_per_m2": 3.86, "rough_electron_barriers_at_the_semiconductors_upper_and_lower_faces_from_the_field_in_its_middle_eV": [4.13, 4.03], "k_mesh": [4, 4, 1], "largest_force_eV_per_angstrom": 0.099, "relaxation_settled": true, "thickest_mixed_layer_angstrom": 0.0, "contact_atoms": 36, "contact_atoms_over_3.6_angstrom_from_the_semiconductors": 21, "structure_from_the_learned_potential": {"lattice_angstrom": [[-1.259, 6.541, 0.0], [-7.553, 0.0, 0.0], [3.687, -1.006, 34.23]], "species": ["Ni", "Sn", "Ni", "Sn", "Sn", "Ni", "Sn", "Ni", "C", "C", "C", "C", "C", "C", "C", "C", "C", "C", "C", "C", "C", "C", "C", "C", "C", "C", "C", "C", "C", "C", "C", "C", "C", "C", "C", "C", "C", "C", "C", "C", "C", "C", "C", "C", "C", "C", "C", "C", "C", "C", "C", "C", "C", "C", "C", "C", "C", "C", "C", "C", "C", "C", "C", "C", "C", "C", "C", "C", "C", "C", "C", "C", "C", "C", "C", "C", "C", "C", "C", "C", "C", "C", "C", "C", "C", "C", "C", "C", "C", "C", "C", "C", "C", "C", "C", "C", "C", "C", "C", "C", "C", "C", "C", "C", "C", "C", "C", "C", "C", "C", "C", "C", "C", "C", "C", "C", "C", "C", "C", "C", "C", "C", "C", "C", "C", "C", "C", "C", "C", "C", "C", "C", "C", "C", "C", "C", "C", "C", "C", "C", "C", "C", "C", "C", "C", "C", "C", "C", "C", "C", "C", "C", "C", "C", "C", "C", "C", "C", "C", "C", "C", "C", "C", "C", "C", "C", "C", "C", "C", "C", "C", "C", "C", "C", "C", "C", "C", "C", "C", "C", "C", "C", "C", "C", "C", "C", "C", "C", "Sn", "Sn", "Ni", "Sn", "Ni", "Ni", "Sn", "Ni", "Ni", "Sn", "Sn", "Sn", "Ni", "Sn", "Ni", "Sn", "Ni", "Sn", "Sn", "Ni", "Sn", "Ni", "Sn", "Ni", "Sn", "Sn", "Ni", "Sn"], "cartesian_positions_angstrom": [[-5.029, 2.437, -12.242], [-1.095, 4.598, -11.65], [-2.23, 2.154, -11.645], [-4.026, 0.434, -10.793], [-7.168, 1.965, -10.658], [-1.27, 0.025, -10.447], [-3.877, 3.681, -10.356], [-7.607, 5.96, -9.93], [-7.533, 2.866, -8.524], [-1.262, 0.714, -8.512], [-3.784, 0.724, -8.506], [-2.542, 2.923, -8.472], [-6.335, 5.113, -8.446], [-5.01, 2.934, -8.451], [-1.221, 5.117, -8.435], [-3.778, 5.071, -8.43], [-6.292, 0.712, -8.397], [-1.251, 3.628, -8.1], [-6.296, 3.636, -8.059], [-2.526, 1.455, -8.066], [-5.045, 5.82, -8.032], [-2.513, 5.818, -8.018], [-5.026, 1.463, -8.02], [-7.559, 1.439, -7.981], [-7.545, 5.82, -7.903], [-3.771, 3.633, -7.898], [-2.52, 1.455, -6.44], [-6.295, 3.635, -6.431], [-1.251, 3.629, -6.434], [-7.555, 1.452, -6.416], [-5.037, 5.814, -6.423], [-5.025, 1.455, -6.415], [-2.514, 5.816, -6.415], [-3.769, 3.636, -6.377], [-7.556, 5.814, -6.371], [-1.261, 2.176, -5.927], [-3.776, 6.544, -5.925], [-6.289, 2.181, -5.916], [-7.551, 4.356, -5.913], [-2.507, 4.364, -5.912], [-3.769, 2.179, -5.905], [-5.038, 4.362, -5.905], [-0.002, 0.002, -5.897], [-6.293, 6.54, -5.903], [-1.26, 2.179, -4.371], [-2.518, -0.005, -4.369], [-3.774, 2.179, -4.361], [-6.288, 2.182, -4.363], [-2.511, 4.366, -4.362], [-1.256, 6.544, -4.357], [-7.556, 4.355, -4.362], [-5.039, 4.36, -4.358], [-5.034, 0.001, -4.358], [-5.032, 2.905, -3.849], [-6.296, 5.085, -3.849], [-6.292, 0.732, -3.845], [-2.512, 2.908, -3.856], [-3.776, 5.087, -3.853], [-3.773, 0.726, -3.851], [-7.552, 2.902, -3.856], [-1.258, 5.088, -3.847], [-1.26, 0.725, -3.856], [-5.036, 2.907, -2.313], [-6.294, 5.088, -2.313], [-6.294, 0.727, -2.313], [-2.518, 2.907, -2.313], [-3.777, 5.088, -2.313], [-3.777, 0.727, -2.313], [-7.553, 2.907, -2.313], [-1.259, 5.088, -2.313], [-1.259, 0.727, -2.313], [-3.777, 3.634, -1.799], [-5.036, 5.814, -1.799], [-5.036, 1.454, -1.799], [-1.259, 3.634, -1.799], [-2.518, 5.814, -1.799], [-2.518, 1.454, -1.799], [-6.294, 3.634, -1.799], [-7.553, 5.814, -1.799], [-7.553, 1.454, -1.799], [-3.777, 3.634, -0.257], [-5.036, 5.814, -0.257], [-5.036, 1.454, -0.257], [-1.259, 3.634, -0.257], [-2.518, 5.814, -0.257], [-2.518, 1.454, -0.257], [-6.294, 3.634, -0.257], [-7.553, 5.814, -0.257], [-7.553, 1.454, -0.257], [-2.518, 4.361, 0.257], [-3.777, 6.541, 0.257], [-3.777, 2.18, 0.257], [-7.553, 4.361, 0.257], [-1.259, 6.541, 0.257], [-1.259, 2.18, 0.257], [-5.036, 4.361, 0.257], [-6.294, 6.541, 0.257], [-6.294, 2.18, 0.257], [-2.518, 4.361, 1.799], [-3.777, 6.541, 1.799], [-3.777, 2.18, 1.799], [-7.553, 4.361, 1.799], [-1.259, 6.541, 1.799], [-1.259, 2.18, 1.799], [-5.036, 4.361, 1.799], [-6.294, 6.541, 1.799], [-6.294, 2.18, 1.799], [-1.259, 5.088, 2.313], [-1.259, 0.727, 2.313], [-2.518, 2.907, 2.313], [-6.294, 5.088, 2.313], [-6.294, 0.727, 2.313], [-7.553, 2.907, 2.313], [-3.777, 5.088, 2.313], [-3.777, 0.727, 2.313], [-5.036, 2.907, 2.313], [-1.256, 5.089, 3.851], [-1.256, 0.729, 3.85], [-2.516, 2.909, 3.85], [-6.294, 5.088, 3.85], [-6.287, 0.728, 3.852], [-7.552, 2.904, 3.849], [-3.774, 5.092, 3.851], [-3.775, 0.731, 3.849], [-5.034, 2.908, 3.852], [-2.514, 5.818, 4.366], [-1.254, 3.634, 4.362], [-2.515, 1.455, 4.362], [-5.032, 1.455, 4.369], [-7.548, 1.451, 4.365], [-3.774, 3.637, 4.362], [-5.036, 5.819, 4.362], [-6.295, 3.633, 4.364], [-7.551, 5.816, 4.369], [-2.517, 5.82, 5.905], [-2.515, 1.456, 5.903], [-6.293, 3.634, 5.906], [-3.776, 3.629, 5.903], [-7.551, 1.456, 5.908], [-1.255, 3.633, 5.904], [-5.036, 5.812, 5.905], [-5.035, 1.448, 5.912], [-7.552, 5.815, 5.912], [-2.517, 4.361, 6.408], [0.0, 0.004, 6.42], [-2.519, 0.004, 6.413], [-3.778, 2.176, 6.421], [-5.034, 4.359, 6.418], [-1.256, 2.18, 6.421], [-6.293, 2.181, 6.423], [-7.55, 4.36, 6.422], [-6.292, 6.536, 6.432], [-2.518, 4.362, 7.948], [-0.003, -0.0, 7.962], [-3.78, 2.176, 7.966], [-3.773, 6.545, 7.956], [-5.043, 4.359, 7.961], [-1.263, 2.183, 7.972], [-7.548, 4.357, 7.968], [-6.298, 2.184, 7.972], [-5.038, -0.003, 7.982], [-3.777, 5.088, 8.439], [-2.525, 2.905, 8.462], [-1.252, 5.089, 8.457], [-5.041, 2.913, 8.468], [-1.264, 0.729, 8.475], [-6.301, 0.728, 8.474], [-3.768, 0.721, 8.479], [-7.554, 2.908, 8.482], [-6.296, 5.08, 8.49], [-1.26, 5.101, 10.019], [-3.764, 5.083, 10.031], [-2.532, 2.903, 10.053], [-6.303, 0.73, 10.052], [-3.768, 0.728, 10.064], [-5.038, 2.923, 10.072], [-6.291, 5.082, 10.086], [-1.268, 0.715, 10.093], [-7.566, 2.906, 10.094], [-3.777, 3.644, 10.413], [-1.286, 3.652, 10.47], [-5.037, 1.46, 10.472], [-2.515, 5.791, 10.475], [-5.014, 5.805, 10.492], [-7.564, 1.444, 10.515], [-7.548, 5.822, 10.56], [-2.523, 1.456, 10.606], [-6.308, 3.633, 10.617], [-1.737, 4.142, 12.551], [-4.953, 1.737, 12.622], [-7.359, 5.859, 12.592], [-4.643, 5.548, 12.709], [-2.56, 1.523, 12.747], [-6.499, 3.672, 12.805], [-7.732, 1.21, 12.819], [-3.725, 3.535, 14.061], [-0.856, 3.203, 14.802], [-7.346, 5.686, 15.009], [-2.838, 1.332, 15.236], [-5.87, 2.86, 15.529], [-0.205, 0.94, 15.963], [-2.694, 4.991, 15.871], [-4.991, 0.678, 16.679], [-1.057, 2.869, 17.493], [-2.249, 0.358, 17.534], [-5.485, 4.979, 17.725], [-8.376, 6.519, 18.262], [-2.782, 4.584, 18.476], [-3.966, 2.1, 18.503], [-7.591, 4.316, 19.319], [-3.587, 6.466, 20.16], [-4.812, 4.01, 20.035], [-6.813, 2.091, 20.328], [-2.127, 3.645, 20.888], [-4.046, 1.671, 21.086], [-6.528, 5.752, 21.118]]}, "structure_relaxed_in_r2scan": {"lattice_angstrom": [[-1.259, 6.541, 0.0], [-7.553, 0.0, 0.0], [3.58, -1.043, 34.196]], "species": ["Ni", "Sn", "Ni", "Sn", "Sn", "Ni", "Sn", "Ni", "C", "C", "C", "C", "C", "C", "C", "C", "C", "C", "C", "C", "C", "C", "C", "C", "C", "C", "C", "C", "C", "C", "C", "C", "C", "C", "C", "C", "C", "C", "C", "C", "C", "C", "C", "C", "C", "C", "C", "C", "C", "C", "C", "C", "C", "C", "C", "C", "C", "C", "C", "C", "C", "C", "C", "C", "C", "C", "C", "C", "C", "C", "C", "C", "C", "C", "C", "C", "C", "C", "C", "C", "C", "C", "C", "C", "C", "C", "C", "C", "C", "C", "C", "C", "C", "C", "C", "C", "C", "C", "C", "C", "C", "C", "C", "C", "C", "C", "C", "C", "C", "C", "C", "C", "C", "C", "C", "C", "C", "C", "C", "C", "C", "C", "C", "C", "C", "C", "C", "C", "C", "C", "C", "C", "C", "C", "C", "C", "C", "C", "C", "C", "C", "C", "C", "C", "C", "C", "C", "C", "C", "C", "C", "C", "C", "C", "C", "C", "C", "C", "C", "C", "C", "C", "C", "C", "C", "C", "C", "C", "C", "C", "C", "C", "C", "C", "C", "C", "C", "C", "C", "C", "C", "C", "C", "C", "C", "C", "C", "C", "Sn", "Sn", "Ni", "Sn", "Ni", "Ni", "Sn", "Ni", "Ni", "Sn", "Sn", "Sn", "Ni", "Sn", "Ni", "Sn", "Ni", "Sn", "Sn", "Ni", "Sn", "Ni", "Sn", "Ni", "Sn", "Sn", "Ni", "Sn"], "cartesian_positions_angstrom": [[-5.073, 2.386, -12.258], [-1.145, 4.532, -11.608], [-2.296, 2.13, -11.565], [-4.036, 0.402, -10.768], [-7.261, 1.914, -10.626], [-1.324, -0.092, -10.392], [-4.006, 3.691, -10.38], [-7.582, 5.948, -9.96], [-7.533, 2.866, -8.52], [-1.261, 0.706, -8.499], [-3.786, 0.722, -8.494], [-2.536, 2.916, -8.469], [-6.322, 5.104, -8.445], [-5.009, 2.929, -8.456], [-1.233, 5.111, -8.427], [-3.774, 5.074, -8.437], [-6.293, 0.721, -8.414], [-1.249, 3.627, -8.111], [-6.295, 3.634, -8.053], [-2.522, 1.453, -8.067], [-5.043, 5.815, -8.025], [-2.513, 5.811, -7.988], [-5.031, 1.458, -8.017], [-7.559, 1.436, -7.982], [-7.549, 5.815, -7.916], [-3.767, 3.635, -7.914], [-2.518, 1.453, -6.446], [-6.297, 3.635, -6.438], [-1.255, 3.635, -6.438], [-7.558, 1.449, -6.422], [-5.036, 5.812, -6.427], [-5.036, 1.458, -6.428], [-2.516, 5.81, -6.41], [-3.77, 3.635, -6.39], [-7.554, 5.816, -6.37], [-1.261, 2.18, -5.934], [-3.777, 6.542, -5.925], [-6.297, 2.181, -5.924], [-7.553, 4.356, -5.918], [-2.51, 4.361, -5.908], [-3.774, 2.176, -5.914], [-5.039, 4.362, -5.914], [-0.005, -0.0, -5.897], [-6.29, 6.546, -5.91], [-1.263, 2.182, -4.373], [-2.518, 0.002, -4.372], [-3.774, 2.176, -4.368], [-6.295, 2.183, -4.373], [-2.512, 4.36, -4.364], [-1.262, 6.542, -4.359], [-7.554, 4.356, -4.364], [-5.039, 4.362, -4.368], [-5.033, 0.002, -4.363], [-5.035, 2.906, -3.858], [-6.295, 5.088, -3.855], [-6.295, 0.729, -3.855], [-2.517, 2.908, -3.855], [-3.776, 5.088, -3.859], [-3.775, 0.726, -3.853], [-7.554, 2.906, -3.858], [-1.258, 5.086, -3.852], [-1.261, 0.728, -3.856], [-5.036, 2.907, -2.313], [-6.294, 5.088, -2.313], [-6.294, 0.727, -2.313], [-2.518, 2.907, -2.313], [-3.777, 5.088, -2.313], [-3.777, 0.727, -2.313], [-7.553, 2.907, -2.313], [-1.259, 5.088, -2.313], [-1.259, 0.727, -2.313], [-3.777, 3.634, -1.799], [-5.036, 5.814, -1.799], [-5.036, 1.454, -1.799], [-1.259, 3.634, -1.799], [-2.518, 5.814, -1.799], [-2.518, 1.454, -1.799], [-6.294, 3.634, -1.799], [-7.553, 5.814, -1.799], [-7.553, 1.454, -1.799], [-3.777, 3.634, -0.257], [-5.036, 5.814, -0.257], [-5.036, 1.454, -0.257], [-1.259, 3.634, -0.257], [-2.518, 5.814, -0.257], [-2.518, 1.454, -0.257], [-6.294, 3.634, -0.257], [-7.553, 5.814, -0.257], [-7.553, 1.454, -0.257], [-2.518, 4.361, 0.257], [-3.777, 6.541, 0.257], [-3.777, 2.18, 0.257], [-7.553, 4.361, 0.257], [-1.259, 6.541, 0.257], [-1.259, 2.18, 0.257], [-5.036, 4.361, 0.257], [-6.294, 6.541, 0.257], [-6.294, 2.18, 0.257], [-2.518, 4.361, 1.799], [-3.777, 6.541, 1.799], [-3.777, 2.18, 1.799], [-7.553, 4.361, 1.799], [-1.259, 6.541, 1.799], [-1.259, 2.18, 1.799], [-5.036, 4.361, 1.799], [-6.294, 6.541, 1.799], [-6.294, 2.18, 1.799], [-1.259, 5.088, 2.313], [-1.259, 0.727, 2.313], [-2.518, 2.907, 2.313], [-6.294, 5.088, 2.313], [-6.294, 0.727, 2.313], [-7.553, 2.907, 2.313], [-3.777, 5.088, 2.313], [-3.777, 0.727, 2.313], [-5.036, 2.907, 2.313], [-1.259, 5.088, 3.855], [-1.259, 0.728, 3.854], [-2.517, 2.907, 3.854], [-6.295, 5.087, 3.855], [-6.296, 0.725, 3.855], [-7.554, 2.907, 3.854], [-3.778, 5.088, 3.854], [-3.777, 0.726, 3.855], [-5.036, 2.905, 3.855], [-2.518, 5.815, 4.366], [-1.258, 3.634, 4.367], [-2.518, 1.454, 4.368], [-5.037, 1.451, 4.369], [-7.554, 1.454, 4.368], [-3.777, 3.633, 4.366], [-5.036, 5.815, 4.368], [-6.295, 3.632, 4.368], [-7.553, 5.814, 4.37], [-2.517, 5.815, 5.909], [-2.519, 1.454, 5.912], [-6.295, 3.633, 5.91], [-3.778, 3.632, 5.908], [-7.554, 1.454, 5.91], [-1.258, 3.632, 5.91], [-5.038, 5.813, 5.91], [-5.04, 1.45, 5.913], [-7.554, 5.814, 5.914], [-2.517, 4.359, 6.417], [-0.002, 0.003, 6.423], [-2.519, -0.001, 6.42], [-3.782, 2.178, 6.422], [-5.037, 4.36, 6.418], [-1.257, 2.18, 6.424], [-6.297, 2.181, 6.425], [-7.552, 4.359, 6.424], [-6.295, 6.538, 6.429], [-2.516, 4.357, 7.96], [-0.004, 0.004, 7.967], [-3.779, 2.176, 7.971], [-3.776, 6.541, 7.97], [-5.039, 4.36, 7.966], [-1.262, 2.178, 7.978], [-7.55, 4.36, 7.974], [-6.302, 2.181, 7.978], [-5.038, -0.002, 7.979], [-3.773, 5.08, 8.443], [-2.524, 2.9, 8.461], [-1.255, 5.095, 8.463], [-5.042, 2.913, 8.46], [-1.265, 0.727, 8.481], [-6.301, 0.725, 8.482], [-3.774, 0.721, 8.489], [-7.556, 2.908, 8.495], [-6.294, 5.085, 8.491], [-1.257, 5.098, 10.024], [-3.77, 5.076, 10.05], [-2.531, 2.897, 10.049], [-6.306, 0.726, 10.046], [-3.771, 0.721, 10.065], [-5.048, 2.917, 10.076], [-6.297, 5.082, 10.084], [-1.273, 0.72, 10.088], [-7.566, 2.906, 10.102], [-3.784, 3.627, 10.372], [-1.286, 3.648, 10.486], [-5.041, 1.453, 10.481], [-2.516, 5.799, 10.444], [-5.022, 5.801, 10.521], [-7.565, 1.442, 10.527], [-7.556, 5.822, 10.547], [-2.528, 1.454, 10.591], [-6.312, 3.636, 10.567], [-1.675, 4.095, 12.57], [-5.006, 1.679, 12.617], [-7.35, 5.8, 12.554], [-4.676, 5.593, 12.738], [-2.581, 1.563, 12.749], [-6.473, 3.639, 13.124], [-7.764, 1.138, 12.817], [-3.796, 3.522, 13.933], [-1.058, 3.054, 14.804], [-7.393, 5.546, 15.006], [-2.957, 1.213, 15.21], [-5.981, 2.74, 15.578], [-0.278, 0.803, 15.892], [-2.788, 4.882, 15.844], [-5.089, 0.552, 16.697], [-1.19, 2.722, 17.48], [-2.398, 0.229, 17.479], [-5.576, 4.828, 17.707], [-8.5, 6.406, 18.238], [-2.878, 4.487, 18.486], [-4.071, 1.987, 18.522], [-7.728, 4.193, 19.308], [-3.734, 6.34, 20.158], [-5.001, 3.873, 20.036], [-6.939, 1.951, 20.303], [-2.289, 3.562, 20.886], [-4.167, 1.554, 21.122], [-6.701, 5.653, 21.116]]}}], "notes_on_the_results": {"notes": ["the search could add or remove atoms at the chemical potentials given, as if from a reservoir, and the interface energy includes what that gained; had the two crystals been their only source, with pure elements left over, the same cells would give 3.90 J/m², or less if those elements reacted in turn"]}, "run_times": ["structure search with the learned potential PET-MAD, 6 runs (135 to 216 atoms): 686 to 1,471 s each on 16 vCPUs (AMD EPYC, Intel Xeon).", "r²SCAN relaxation in our DFT code, 4 runs (135 to 216 atoms): 189 to 631 s each on 16 vCPUs (AMD EPYC, Intel Xeon).", "r²SCAN single point in our DFT code (214 atoms): 579 s on 16 vCPUs (AMD EPYC).", "r²SCAN single point in our DFT code, 3 runs (135 to 216 atoms): 71 to 158 s each on 16 vCPUs (AMD EPYC, Intel Xeon)."]}